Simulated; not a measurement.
{"formula": "RbAg3HfS4", "space_group": "P-43m", "property": "refractive index and optical absorption", "method": {"name": "r²SCAN+rVV10 by independent particles, moved to HSE06's gap, without excitons, local fields, phonons or spin–orbit coupling", "program": "dft", "known_error": "In our tests on 54 crystals with direct gaps over 1.2 eV, it missed the refractive index measured below the gap by 3% on average, while Abbe numbers were about a quarter too high, and absorption near the edge was often only half the measured."}, "notes": ["The onsets share the error of HSE06's gap. In our tests on nine compounds of Cu with an early transition metal, HSE06 was usually too wide, by 0.3 eV on average, and in two such oxides of Ag it was within 0.25.", "The remaining notes are on the crystal's structure and ground state.", "r²SCAN+rVV10 puts Cu's and Ag's filled d levels too high, so such a compound's gap is typically 0.6 to 1.1 eV too narrow, and can close."], "caution": "Some of these results are doubtful; see the notes after them.", "values": {"refractive_index_at_long_wavelengths": 2.15, "electronic_permittivity": 4.64, "refractive_index_at_589_nm": 2.26, "abbe_number": null, "onset_of_direct_absorption_at_1_per_μm_eV": 3.17, "onset_above_band_gap_eV": 0.79, "onset_of_direct_absorption_at_10_per_μm_eV": 4.31, "direct_absorption_at_589_nm_per_μm": 0, "efficiency_of_an_ideal_solar_cell_0.5_μm_thick_by_direct_absorption_percent": 2.1}, "structure": {"cell": {"a": 6.291}, "sites": [["Rb", "1a", 0, 0, 0], ["Ag", "3c", 0, 0.5, 0.5], ["Hf", "1b", 0.5, 0.5, 0.5], ["S", "4e", 0.2816, 0.2816, 0.2816]], "relaxed_in": "r²SCAN+rVV10", "starting_structure": "a calculated one from the Open Quantum Materials Database"}, "ground_state": {"method": "r²SCAN+rVV10", "program": "dft", "energy_above_hull_meV_per_atom": 85, "magnetic_order": "none"}, "notes_on_the_results": {"notes": ["Every transition is moved up by 0.87 eV, which makes the least direct gap 3.17 eV, as in HSE06. The band gap in HSE06 is 2.39 eV, and without phonons nothing is absorbed between the two.", "The transition across r²SCAN+rVV10's least direct gap, at Γ, is allowed: its Kane energy 2|p|²/m is 3.55 eV, as a mean over polarisations. That is summed over the 3 transitions within about 0.03 eV of the lowest.", "Up to 10 eV, the mean ε₂, smoothed by 0.1 eV, has peaks of 9.9 at 5.2 eV, 4.7 at 7.3 eV and 5.9 at 8.5 eV.", "The index rises by 0.0864 from 656 to 486 nm, for an Abbe number of 14.6, which doesn't count, since with phonons the crystal would absorb some of that light across its indirect gap.", "Sunlight (AM1.5G) offers 7.7 mA/cm² above the band gap of 2.39 eV, of which a film 500 nm thick on a mirror, with no reflection at its front, absorbs 1.1 by direct transitions. With only the radiative loss of a perfect absorber with that gap, a film's efficiency would be 2.1%. With so indirect a gap a real film also absorbs with a phonon's help, as silicon does, and could be far more efficient.", "Spin–orbit coupling, which is left out, narrows the least direct gap by 0.07 eV, and may move the onsets by as much."]}, "run_times": {"this_property": ["HSE06 single point with band energies (9 atoms, 54 k-points, bands at 1 k-point): 18 s on 16 vCPUs (Intel Xeon).", "r²SCAN+rVV10 single point with independent-particle optics (9 atoms, 5×5×5 k-mesh, 108 bands, k·p interpolation between the k-points): 22 s on 4 vCPUs (Intel Xeon).", "r²SCAN+rVV10 single point with independent-particle optics (9 atoms, 5×5×5 k-mesh, 1 k-point for the optics, 22 empty bands): 26 s on 4 vCPUs (Intel Xeon).", "Together these used 8.0 vCPU-minutes."]}}